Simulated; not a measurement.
{"formula": "SrPd", "space_group": "Cmcm", "property": "surface energy and work function", "of": {"face": "(0 0 1)", "termination": "SrPd, with SrPd at 2.26 Å beneath it as cut"}, "method": {"name": "r²SCAN on a slab", "program": "dft", "known_error": "In our r²SCAN tests, work functions were 0.2 eV too low on average and up to 0.7 (37 faces of 16 crystals), and five elements' mean surface energies within 21% of measurement; compounds' are untested."}, "notes": ["The surface stress is rough: in our test on one face of a metal, it went from 0.8 to 1.9 N/m with the mesh and the thickness.", "The slab is bare and stoichiometric. A learned potential (PET-OMat) chose its cut and starting positions, from which r²SCAN relaxed it. A reconstruction may have been missed, and no other thickness was tried."], "structure": {"cell": {"a": 4.244, "b": 11.335, "c": 4.514}, "sites": [["Sr", "4c", 0, 0.139, 0.25], ["Pd", "4c", 0, 0.429, 0.25]], "relaxed_in": "r²SCAN", "starting_structure": "a calculated one from the Materials Project", "slab": {"atoms": 12, "thickness_A": 13.5, "surface_cell": {"a": 4.24, "b": 6.05, "gamma": 110.5}}}, "values": {"surface_energy_J_per_m2": 0.79, "work_function_eV": 2.97, "tensile_surface_stress_averaged_over_directions_N_per_m": 0.8, "outer_atoms_move_out_from_slab_middle_A": {"Pd": -0.15, "Sr": 0.02}}, "ground_state": {"method": "r²SCAN", "program": "dft", "energy_above_hull_meV_per_atom": 0, "magnetic_order": "none"}, "notes_on_the_results": {"notes": ["The cut breaks 16.6 Sr–Pd (3.19 Å), 12.5 Sr–Sr (3.88 to 3.99 Å) and 4.2 Pd–Pd (2.77 Å) bonds per nm², for the two new faces together."]}, "run_times": {"this_property": ["The learned potential PET-OMat, first guess at the structure, which DFT may not use (4 atoms): 10 s on 4 vCPUs (AMD EPYC).", "The learned potential PET-OMat, screening and relaxations of candidate slabs, 3 runs (at most 112 atoms): from 24 s (1 face) to 75 s (12 faces) on 16 vCPUs (AMD EPYC), summing to 2.1 min.", "r²SCAN relaxation in a fixed cell (12 atoms, 72 k-points, cell with vacuum, 4 steps): 96 s on 4 vCPUs (Intel Xeon Platinum 8375C).", "r²SCAN relaxation in a fixed cell, 2 runs (cell with vacuum): 16 s (12 atoms, 81 k-points, 3 steps) and 18 s (16 atoms, 48 k-points, 4 steps) on 16 vCPUs (AMD EPYC).", "r²SCAN single point, 4 runs: from 16 s (4 atoms, 1,872 k-points) to 47 s (12 atoms, 156 k-points, cell with vacuum) on 4 vCPUs, summing to 2.1 min.", "r²SCAN single point, 2 runs (cell with vacuum): 23 s (12 atoms, 169 k-points) and 26 s (16 atoms, 108 k-points) on 16 vCPUs (AMD EPYC).", "Together these used 72 vCPU-minutes.", "These runs were for 3 cuts of its faces together."]}}